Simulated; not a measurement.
{"formula": "CuIn2F8", "space_group": "C2/m", "property": "Bader charges", "method": {"name": "r²SCAN+U (U = 3 eV on Cu), with Bader's analysis of the density", "program": "our DFT code", "known_error": "In our tests on over 100 crystals, our DFT code's and VASP's mean charges of an element differed by 0.01 e in the median, and by about 0.3 e at most, in perchlorates, where our DFT code's match a calculation with all the electrons."}, "notes": ["A Bader charge is not an oxidation state: in a salt it's usually smaller, and in an alloy it also counts how the atoms share the space.", "Our own script averages the atoms' charges, and gives any maximum of the density on a bond between two like atoms of a non-metal or metalloid to those atoms.", "The remaining notes are on the crystal's structure and ground state.", "In our tests on five chlorides and bromides, the gap in r²SCAN with a U was up to 1.5 eV too narrow. We have tested no fluoride, whose gap may be several eV too narrow.", "r²SCAN+U can choose the wrong magnetic order, or give one to a crystal that really has none."], "values": {"mean_charges_e": {"Cu": 1.5, "In": 2.24, "F": -0.75}, "mean_basin_volumes_Å3": {"Cu": 9.0, "In": 10.8, "F": 13.5}}, "structure": {"cell": {"a": 8.78, "b": 6.645, "c": 4.91, "beta": 104.29}, "sites": [["Cu", "2a", 0, 0, 0], ["In", "4i", 0.3196, 0, 0.5717], ["F", "4i", 0.1433, 0, 0.7802], ["F", "4i", 0.4343, 0, 0.2398], ["F", "8j", 0.1496, 0.1959, 0.2831]], "relaxed_in": "r²SCAN+U (U = 3 eV on Cu)", "starting_structure": "a calculated one from the Alexandria database"}, "ground_state": {"method": "r²SCAN+U", "program": "our DFT code", "energy_above_hull_meV_per_atom": 26, "magnetic_order": "antiferromagnetic"}, "run_times": {"this_property": ["Our DFT code, r²SCAN+U single point with Bader charges (22 atoms, 160 k-points, spin-polarised): 34 s on 16 vCPUs (Intel Xeon)."]}}